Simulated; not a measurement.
{"formula": "YNiPt", "space_group": "P-62m", "property": "relaxed structure and formation energy", "method": {"name": "r²SCAN", "program": "our DFT code", "known_error": "On alloys and other crystals with few anions or none in our tests, it missed measured formation enthalpies by 0.05 eV per atom and volumes by 1.5% on average. Its competing phases and elements may have used any of our builds. Put on one zero, their energies agreed within 0.13 meV per atom in nine of ten, but about one magnetic run in fifty ended in another state."}, "notes": ["A learned potential took the relaxation's first steps, and DFT finished it. No distortion of lower symmetry was looked for, except any that an order of spins or orbitals brings, so the crystal may be unstable against one.", "The values with spin–orbit coupling rest on a further run, with no atom moved. All the others leave it out. In our tests on six compounds, our DFT code and VASP differed by 0.01 eV per atom on average in the coupling's effect on the formation energy.", "The hull is built from a list of measured and predicted phases of these elements, in the same method. Most of those were relaxed by a learned potential and then loosely by DFT, which in a few left the potential's cell as it was.", "In our tests the cohesive energies of 22 transition metals missed by 0.4 eV per atom on average, and a compound carries its elements' errors in proportion.", "The states at the Fermi level are averaged over about 0.1 eV.", "A label such as Ni1 counts that element's sites, in the structure's order.", "The formation energy is relative to hcp Y (ferromagnetic in r²SCAN, unlike the real metal; the moments lower that metal by about 40 meV per Y atom), ferromagnetic fcc Ni and fcc Pt.", "Our list of phases has no other structure of this formula, so none was compared."], "values": {"formation_energy_eV_per_atom": -0.809, "energy_above_hull_meV_per_atom": 103, "cohesive_energy_eV_per_atom": 5.63, "band_gap_eV": 0.0, "states_at_fermi_level_per_eV_per_atom": 0.49, "unenhanced_sommerfeld_coefficient_mJ_per_K2_per_mol_of_atoms": 1.16, "density_g_per_cm3": 10.88, "volume_Å3_per_atom": 17.44, "magnetic_order": "none", "formation_energy_with_spin_orbit_eV_per_atom": -0.796, "band_gap_with_spin_orbit_eV": 0.0, "states_at_fermi_level_with_spin_orbit_per_eV_per_atom": 0.51, "dimensions_of_bonding": 3, "is_polar": false, "nearest_neighbours_Å": {"Ni–Pt": 2.57, "Y–Ni": 2.71}, "neighbours": {"Y": "5 Ni (1 at 2.71 and 4 at 2.86 Å), 6 Pt (4 at 3.07 and 2 at 3.12 Å) and 4 Y at 3.62 Å", "Ni1": "6 Pt at 2.57 Å and 3 Y at 2.71 Å", "Ni2": "3 Pt at 2.63 Å and 6 Y at 2.86 Å", "Pt": "4 Ni (2 at 2.57 and 2 at 2.63 Å), 2 Pt at 2.91 Å and 6 Y (4 at 3.07 and 2 at 3.12 Å)"}, "shortest_distances_of_other_pairs_Å": {"Ni–Ni": 3.89}, "lowest_mixture_of_other_formulas": [{"formula": "YPt", "space_group": "Pnma", "share_of_atoms": 0.5, "formation_energy_eV_per_atom": -1.351, "structure_is_from": "the Materials Project"}, {"formula": "YNi4Pt", "space_group": "Cmmm", "share_of_atoms": 0.5, "formation_energy_eV_per_atom": -0.471, "structure_is_by_analogy": true}], "energy_above_that_mixture_meV_per_atom": 103}, "structure": {"cell": {"a": 6.829, "c": 3.886}, "sites": [["Y", "3f", 0.3973, 0, 0], ["Ni", "1a", 0, 0, 0], ["Ni", "2d", "1/3", "2/3", 0.5], ["Pt", "3g", 0.7543, 0, 0.5]], "relaxed_in": "r²SCAN", "before_relaxation": {"source": "a calculated one from the Open Quantum Materials Database", "space_group": "P-62m", "cell": {"a": 6.895, "c": 3.902}, "sites": [["Y", "3f", 0.3954, 0, 0], ["Ni", "1a", 0, 0, 0], ["Ni", "2d", "1/3", "2/3", 0.5], ["Pt", "3g", 0.7531, 0, 0.5]]}}, "notes_on_the_results": {"notes": ["No lower state came from starting with parallel or opposed spins."]}, "run_times": {"relaxation_and_ground_state": ["The learned potential PET-OMat, first guess at the structure, which DFT may not use (9 atoms): 12 s on 4 vCPUs (AMD EPYC).", "Our DFT code, r²SCAN single point, 10 runs (9 atoms): from 11 s (250 k-points, light settings) to 30 s (832 k-points) on 4 vCPUs (Intel Xeon), summing to 3.5 min.", "Our DFT code, r²SCAN single point, 3 runs (18 atoms, spin-polarised, light settings): from 19 s (5×5×5 k-mesh) to 46 s (162 k-points) on 16 vCPUs, summing to 1.7 min.", "Our DFT code, r²SCAN relaxation (9 atoms, 360 k-points, 4 steps): 55 s on 4 vCPUs (Intel Xeon).", "Our DFT code, r²SCAN single point with band energies (9 atoms, 360 k-points, bands at 144 k-points): 17 s on 16 vCPUs (Intel Xeon).", "Our DFT code, r²SCAN single point with density of states (9 atoms, 200 k-points, 1,600-point k-mesh for the density of states): 34 s on 4 vCPUs (Intel Xeon).", "Our DFT code, r²SCAN+SOC single point with density of states (9 atoms, 200 k-points, 1,600-point k-mesh for the density of states): 42 s on 16 vCPUs (Intel Xeon).", "Together these used 63 vCPU-minutes."]}}